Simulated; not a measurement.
{"formula": "CuAlGeS4", "space_group": "I-4", "property": "point defect", "of": {"defect": "Cu on Al's site"}, "method": {"name": "HSE06 supercell at one k-point, with the atoms held where r²SCAN left them after a search in PBEsol, and corrected for its size", "program": "VASP 6.6.1, with our DFT code for the band gap and the permittivities, and pydefect 0.10.1 for the correction"}, "notes": ["Charges from +2 to −4 were calculated, in a supercell of 56 atoms whose images lie 10.7 Å apart. There, at one mean-value k-point, away from Γ, VASP relaxed 24 defect structures with PBEsol, and then, with r²SCAN, the best at each charge that the defect held. A relaxation stops, often at its first step in the second functional, once it is predicted to gain under 4 meV more in the first or 8 meV in the second, and that gain is counted. One that runs out of steps may have up to 50 meV left. The size correction (after Kumagai and Oba) uses a static permittivity of 7.8 to 9.2 by axis.", "Where Cu has a partly filled d or f shell, its levels are less sure, since its structures and spins come from semilocal functionals, and a hybrid too can misplace such a shell.", "Each charge's spin was chosen at a k-point that splits degenerate levels, and in PBEsol unless another came close there, so a higher one may be the true one. Only the nearest neighbours are listed, so longer bonds may be left out.", "The remaining notes are on the crystal's structure and ground state.", "r²SCAN puts Cu's and Ag's filled d levels too high, so such a compound's gap is typically 0.6 to 1.1 eV too narrow, and can close."], "caution": "Some of these results are doubtful; see the notes after them.", "structure": {"cell": {"a": 5.338, "c": 10.031}, "sites": [["Cu", "2a", 0, 0, 0], ["Al", "2b", 0, 0, 0.5], ["Ge", "2c", 0, 0.5, 0.25], ["S", "8g", 0.2452, 0.2498, 0.3719]], "relaxed_in": "r²SCAN", "starting_structure": "a calculated one, made by putting other elements into a structure from the Materials Project or the Crystallography Open Database and relaxing it with the learned potential PET-OMat"}, "values": {"host_band_gap_eV": 2.97, "stable_charges": [0, -1, -2], "further_charges_may_be_stable": true, "transition_levels": [{"charges": "0/-1", "above_valence_band_eV": 0.71, "below_conduction_band_eV": 2.26}, {"charges": "-1/-2", "above_valence_band_eV": 1.61, "below_conduction_band_eV": 1.36}]}, "ground_state": {"method": "r²SCAN", "program": "our DFT code", "energy_above_hull_meV_per_atom": 0, "magnetic_order": "none"}, "notes_on_the_results": {"notes": ["VASP then ran HSE06 on seven of the defect's structures and on the perfect cell, with the atoms held. Those are the states that were stable in r²SCAN or might become so, with any other spin that lay lowest in PBEsol but that neither of the two could hold, and the hybrid hasn't tested any other charge. The valence-band top is the perfect cell's highest level, moved by r²SCAN's step from its k-point to the true top, and the gap of 3.0 eV is HSE06's by our DFT code.", "A carrier is widely spread in the hybrid. In so small a cell its exchange with itself and the size correction then make its level too deep, so that isn't settled.", "A charge of +1 isn't counted, since its last carriers are probably the band's own, which only so small a cell holds near the defect.", "As the Fermi level rises through the gap, the defect's charge seems to go from +1 to 0, then −1, then −2. (+1/0) isn't settled, and came out 0.06 eV above the valence-band top and 2.92 eV below the conduction-band bottom. (0/−1) lies 0.71 eV above the valence-band top and 2.26 eV below the conduction-band bottom. (−1/−2) lies 1.61 eV above the valence-band top and 1.36 eV below the conduction-band bottom.", "Counting from the valence-band top, the study from r²SCAN's energies, in the same gap, has (0/−1) at 1.20 eV; (−1/−2) at 1.81 eV.", "At a charge of −2, it has 4 S at 2.27 Å, where Al had 4 S at 2.27 Å. At a charge of −1, with one unpaired electron and 47% of the atoms' spin on one Cu, it has 4 S at 2.26 to 2.32 Å, where Al had 4 S at 2.27 Å. At a charge of 0, with two unpaired electrons and 53% of the atoms' spin on one Cu and three S, it has 4 S at 2.24 to 2.29 Å, where Al had 4 S at 2.27 Å. At a charge of +1, with one unpaired electron and 65% of the atoms' spin on three Cu and two S, it has 4 S at 2.24 to 2.29 Å, where Al had 4 S at 2.27 Å.", "At a charge of +1 a carrier has a wide orbital, which in so small a cell gains up to 0.11 eV too much by exchange with itself, so it may be bound that much less.", "HSE06 often makes so wide a gap too narrow, by a few tenths of an eV or, in the widest, by over 2 eV, so levels may lie further from one edge or both than is given, and one just inside the true gap may be missed."], "on_the_method": {"known_error": "This sort of defect wasn't checked systematically, but donors' levels deeper than 0.1 eV were 0.3 eV from measured ones on average, and anion vacancies' 0.5 eV."}}, "run_times": {"this_property": ["Our DFT code, r²SCAN single point (7 atoms, 75 k-points): 5 s on 4 vCPUs (AMD EPYC).", "Our DFT code, HSE06 single point with band energies (7 atoms, 75 k-points, bands at 5 k-points): 46 s on 16 vCPUs (AMD EPYC).", "Our DFT code, r²SCAN single point with band energies (7 atoms, 128 k-points, bands at 4 k-points): 8 s on 4 vCPUs (Intel Xeon).", "Our DFT code, r²SCAN DFPT Γ-point phonons, permittivity and Born charges with their ground state (7 atoms, 5×5×5 k-mesh, further k-points of its own for the field's response): 20 s on 16 vCPUs (AMD EPYC).", "pydefect, finite-size charge corrections, 38 runs: 1 to 5 s each on 4 vCPUs (AMD EPYC), summing to 95 s.", "Its runs, timed or not, include those on the perfect crystal, and the semilocal search for the defect's structures."]}}